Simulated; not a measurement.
{"formula": "Ca2CuO3", "space_group": "Immm", "property": "sound speeds, the Debye temperature, and rough estimates of the thermal conductivity", "method": {"name": "Christoffel's equation for sound, starting from the crystal as relaxed in revPBE+D3", "program": "dft", "run_in": "revPBE+D3", "by_quantity": ["Debye temperature, longitudinal speed of sound, transverse speed of sound: revPBE+D3, from the elastic constants"], "in_general": "The elastic constants, from strained cells in the ground state's own method, give the speeds and the Debye temperature. Cahill's model gives the conductivity of a glass, and Slack's formula a rough one for the crystal, with no scattering calculated and the anharmonicity guessed from Poisson's ratio. In our test on 51 measured crystals, with r²SCAN's elastic constants, Slack's was typically off by a factor of 2.6, either way. The ground state's own program gives the stresses. Our own scripts fit the elastic constants to them, and apply the published formulas."}, "structure": {"cell": {"a": 3.219, "b": 3.798, "c": 12.109}, "sites": [["Ca", "4i", 0, 0, 0.3505], ["Cu", "2a", 0, 0, 0], ["O", "2d", 0.5, 0, 0.5], ["O", "4i", 0, 0, 0.1612]], "relaxed_in": "revPBE+D3", "starting_structure": "a measured one from the Crystallography Open Database"}, "values": {"longitudinal_sound_speed_of_a_polycrystal_in_km/s": 6.92, "shear_sound_speed_of_a_polycrystal_in_km/s": 3.96, "Debye_mean_of_the_sound_speeds_in_km/s": 4.31, "highest_sound_speed_in_any_direction_in_km/s": 8.26, "lowest_sound_speed_in_any_direction_in_km/s": 3.1, "acoustic_impedance_of_a_polycrystal_in_MRayl": 29.8, "Debye_temperature_from_the_elastic_constants_in_K": 555, "least_lattice_thermal_conductivity_at_300_K_by_Cahill's_model_in_W/(m_K)": 1.25, "lattice_thermal_conductivity_at_300_K_by_Slack's_formula_in_W/(m_K)": 17.3}, "notes_on_the_results": {"notes": ["Sound, from the elastic constants by the DFT code's revPBE+D3: in a polycrystal 6.92 km/s lengthwise and 3.96 in shear, from a bulk modulus of 116 GPa, a shear modulus of 67.4 GPa and a density of 4.30 g/cm³. Its acoustic impedance is 29.8 MRayl.", "The three waves' speeds in km/s are 6.47, 3.21 and 3.10 along a; 7.85, 4.91 and 3.10 along b; 7.91, 4.91 and 3.21 along c. Over all directions they range from 3.10 to 8.26.", "Debye temperature: 555 K, from a mean speed of 4.31 km/s, which is over the single crystal's directions and weights the slowest waves most.", "Cahill's model gives 1.25 W/(m K) at 300 K for the conductivity that its lattice would have as a glass, which is roughly the least that it could have.", "Slack's formula gives 17 W/(m K) at 300 K, for 6 atoms in the primitive cell and a Grüneisen parameter of 1.53, which is only guessed from Poisson's ratio, 0.26. No scattering of phonons was calculated."]}, "run_times": {"this_calculation": ["revPBE+D3 relaxation in a fixed cell for the elastic constants, 13 runs (24 atoms, 392 k-points, spin-polarised): from 60 s (2 steps) to 6.8 min (5 steps) on 16 vCPUs, summing to 40 min."]}}